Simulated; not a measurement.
{"formula": "Ag2ZnSiS4", "space_group": "Pmn2_1", "property": "point defect", "of": {"defect": "Li on Zn's site"}, "method": {"name": "HSE06 supercell at one k-point, with the atoms held where r²SCAN left them after a search in PBEsol, and corrected for its size", "program": "VASP 6.6.1, with our DFT code for the band gap and the permittivities, and pydefect 0.10.1 for the correction"}, "notes": ["Charges from +1 to −1 were calculated, in a supercell of 48 atoms whose images lie 9.5 Å apart. There, at one mean-value k-point, away from Γ, VASP relaxed eight defect structures with PBEsol, and then, with r²SCAN, the best at each charge that the defect held. A relaxation stops, often at its first step in the second functional, once it is predicted to gain under 4 meV more in the first or 8 meV in the second, and that gain is counted. One that runs out of steps may have up to 50 meV left. The size correction (after Kumagai and Oba) uses a static permittivity of 7.9 to 8.8 by axis.", "Only the nearest neighbours are listed, so longer bonds may be left out.", "The remaining notes are on the crystal's structure and ground state.", "r²SCAN puts Cu's and Ag's filled d levels too high, so such a compound's gap is typically 0.6 to 1.1 eV too narrow, and can close."], "caution": "Some of these results are doubtful; see the notes after them.", "structure": {"cell": {"a": 7.321, "b": 7.045, "c": 6.444}, "sites": [["Ag", "4b", 0.2395, 0.1662, 0], ["Zn", "2a", 0, 0.3614, 0.4809], ["Si", "2a", 0, 0.6637, 0.9849], ["S", "2a", 0, 0.3909, 0.8452], ["S", "2a", 0, 0.6522, 0.3152], ["S", "4b", 0.2387, 0.8196, 0.8904]], "relaxed_in": "r²SCAN", "starting_structure": "a calculated one from the Open Quantum Materials Database"}, "values": {"host_band_gap_eV": 2.54, "stable_charges": [0, -1], "transition_levels": [{"charges": "0/-1", "above_valence_band_eV": 0.18, "below_conduction_band_eV": 2.36}]}, "ground_state": {"method": "r²SCAN", "program": "our DFT code", "energy_above_hull_meV_per_atom": 14, "magnetic_order": "none"}, "notes_on_the_results": {"notes": ["VASP then ran HSE06 on two of the defect's structures and on the perfect cell, with the atoms held. Those are the states that were stable in r²SCAN or might become so, and the hybrid hasn't tested any other charge. The valence-band top is the perfect cell's highest level, moved by r²SCAN's step from its k-point to the true top, and the gap of 2.5 eV is HSE06's by our DFT code.", "As the Fermi level rises through the gap, the defect's charge goes from 0 to −1. (0/−1) lies 0.18 eV above the valence-band top and 2.36 eV below the conduction-band bottom. No positive state was found to be stable in the gap.", "Counting from the valence-band top, the study from r²SCAN's energies, in the same gap, has (0/−1) at 0.49 eV. Not all of that study's levels are settled.", "At a charge of −1, it has 4 S at 2.39 to 2.46 Å, where Zn had 4 S at 2.31 to 2.37 Å. At a charge of 0, with one unpaired electron and 46% of the atoms' spin on four S, it has 4 S at 2.41 to 2.46 Å, where Zn had 4 S at 2.31 to 2.37 Å.", "HSE06 often makes so wide a gap too narrow, by a few tenths of an eV or, in the widest, by over 2 eV, so levels may lie further from one edge or both than is given, and one just inside the true gap may be missed.", "The remaining notes are on the crystal's structure and ground state.", "The crystal lies 14 meV per atom above another structure of this formula, one from the Materials Project in space group Pc."], "on_the_method": {"known_error": "Only two deep acceptors' levels were checked, which were 0.06 and 0.13 eV deeper than measured."}}, "run_times": {"this_property": ["Our DFT code, r²SCAN single point (16 atoms, 36 k-points): 12 s on 4 vCPUs (AMD EPYC).", "Our DFT code, HSE06 single point (16 atoms, 36 k-points): 84 s on 16 vCPUs (AMD EPYC).", "Our DFT code, r²SCAN single point with band energies (16 atoms, 54 k-points, bands at 4 k-points): 16 s on 4 vCPUs (AMD EPYC).", "Our DFT code, r²SCAN DFPT Γ-point phonons, permittivity and Born charges with their ground state (16 atoms, 48 k-points, 150-point k-mesh for the density and further k-points of its own for the field's response): 2.2 min on 16 vCPUs (AMD EPYC).", "pydefect, finite-size charge corrections, 17 runs: 2 to 4 s each on 4 vCPUs, summing to 44 s.", "Its runs, timed or not, include those on the perfect crystal, and the semilocal search for the defect's structures."]}}